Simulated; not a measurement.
{"formula": "Li6Sn2O7", "space_group": "P-1", "property": "electric field gradients and quadrupole couplings", "method": {"name": "r²SCAN", "program": "dft", "known_error": "In our tests on 74 crystals, 83 quadrupole couplings of various elements lay typically 10% from the measured ones, and within 25% four times in five, though small ones can be far off."}, "notes": ["The gradients are for atoms at rest. Vzz is the tensor's principal value of largest size. A coupling is the size of eQVzz/h, for the isotope's tabulated quadrupole moment Q (Stone, IAEA, INDC(NDS)-0833, 2021). A site's number counts its element's sites in the structure's order.", "Spin–orbit coupling is left out, which can move the gradients at and beside Sn. In our tests it moved some heavy elements' by next to nothing, and Bi's in Bi₂Se₃ by over half.", "The remaining notes are on the crystal's structure and ground state.", "The gap in r²SCAN is typically 20 to 30% too narrow, by our tests."], "caution": "Some of these results are doubtful; see the notes after them.", "structure": {"cell": {"a": 5.234, "b": 5.254, "c": 5.957, "alpha": 72.48, "beta": 88.84, "gamma": 79.25}, "sites": [["Li", "2i", 0.1296, 0.2831, 0.1698], ["Li", "2i", 0.1327, 0.3317, 0.6742], ["Li", "2i", 0.4344, 0.7368, 0.5604], ["Sn", "2i", 0.357, 0.7554, 0.0689], ["O", "1a", 0, 0, 0], ["O", "2i", 0.2382, 0.5153, 0.3659], ["O", "2i", 0.2702, 0.5155, 0.8743], ["O", "2i", 0.4956, -0.0002, 0.2353]], "relaxed_in": "r²SCAN", "starting_structure": "a calculated one from the Open Quantum Materials Database"}, "values": {"sites": {"Li1": {"Vzz_1e21_V_per_m2": 0.131, "asymmetry": 0.6, "Vzz_axis": "towards a neighbouring O", "isotope": "7Li", "quadrupole_coupling_size_MHz": 0.127, "highest_NQR_line_MHz": 0.067}, "Li2": {"Vzz_1e21_V_per_m2": 0.15, "asymmetry": 0.4, "Vzz_axis": "at 87° to its shortest bond (to O)", "isotope": "7Li", "quadrupole_coupling_size_MHz": 0.145, "highest_NQR_line_MHz": 0.075}, "Li3": {"Vzz_1e21_V_per_m2": 0.053, "asymmetry": 0.46, "Vzz_axis": "at 81° to its shortest bond (to O)", "isotope": "7Li", "quadrupole_coupling_size_MHz": 0.051, "highest_NQR_line_MHz": 0.026}, "Sn": {"Vzz_1e21_V_per_m2": 6.42, "asymmetry": 0.91}, "O1": {"Vzz_1e21_V_per_m2": 8.89, "asymmetry": 0.19, "isotope": "17O", "quadrupole_coupling_size_MHz": 5.5, "highest_NQR_line_MHz": 1.64}, "O2": {"Vzz_1e21_V_per_m2": 6.37, "asymmetry": 0.36, "isotope": "17O", "quadrupole_coupling_size_MHz": 3.94, "highest_NQR_line_MHz": 1.15}, "O3": {"Vzz_1e21_V_per_m2": -5.21, "asymmetry": 0.63, "isotope": "17O", "quadrupole_coupling_size_MHz": 3.23, "highest_NQR_line_MHz": 0.908}, "O4": {"Vzz_1e21_V_per_m2": -5.27, "asymmetry": 0.49, "isotope": "17O", "quadrupole_coupling_size_MHz": 3.26, "highest_NQR_line_MHz": 0.939}}}, "ground_state": {"method": "r²SCAN", "program": "dft", "energy_above_hull_meV_per_atom": 11, "magnetic_order": "none"}, "notes_on_the_results": {"notes": ["Where the asymmetry is near 1, Vzz's sign and axis say little."]}, "run_times": {"this_property": ["r²SCAN single point with electric field gradients (15 atoms, 280 k-points): 9 s on 16 vCPUs (Intel Xeon)."]}}